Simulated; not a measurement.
{"property": "adsorption energy", "adsorbate": "Mo(CO)6", "adsorbate_name": "hexacarbonylmolybdenum", "adsorbate_formula": "C6MoO6", "surface": "bare monoclinic WO₃(001)", "series": ["Adsorption of compounds of Mo on bare monoclinic WO₃(001), changing the ligands", "Adsorption of Mo(CO)6 on bare oxides, changing the oxide"], "definition": "The energy of the slab with one adsorbate, less those of the relaxed clean slab and the free adsorbate, so that a negative one means binding. It has no zero-point, thermal or spin–orbit term.", "method": "Plane-wave PAW DFT, with a dipole correction and Gaussian smearing of 0.01 eV, extrapolated to none. r²SCAN+rVV10 relaxed the slabs at a cutoff of 570 eV with a shifted 2×2 mesh. rev-vdW-DF2, RPBE-D3, HSE06-D3 and ωB97M-V are self-consistent single points on those structures, at 510 eV (570 for ωB97M-V). D3 is the dftd3 library's, with zero damping for RPBE and Becke–Johnson damping for HSE06. The free adsorbate is in a box, at Γ, relaxed from a conformer that the learned potential OrbMol chose. The DFT code's cutoffs are the middle of a smooth edge, and its single points have its search for lower electronic states. The slab's runs have no spin, and that with the adsorbate was tested for a magnetic state.", "slab": "The slab was cut from the bulk crystal, with 4 layers of octahedra, of which the lowest 2 are held. Half of the outer W keep their upright O. Its back is bare and relaxed. Its cell has 96 O and 32 W, and one adsorbate on one side, which is 0.92 per nm².", "search": "The learned potential PET-MAD with D3 and another learned potential proposed poses from 240 starts and 64 further moves. DFT took a few steps in 10 trials, and went on to relax 6. The search was for the whole molecule, and didn't look for its reactions, whose products may lie much lower. Starts were put in contact, so a barrier may lie between the gas and a structure here.", "known_errors": "Against 25 measured energies of small molecules on bare MgO, TiO₂ and ZnO, r²SCAN+rVV10 passed our check. It missed them by 0.12 eV on average (20% of their mean), always binding too strongly, and changes between like cases by 0.08 eV (23%). The other methods' errors in the energies were 9% in rev-vdW-DF2, 17% in RPBE-D3, 24% in HSE06-D3 and 19% in ωB97M-V. None of those adsorbates had Mo, so this case counts as unchecked. In 76 adsorptions of molecules on silicon and, less often, its oxide and nitride, mostly weak ones, the mean differences from our values corrected to CCSD(T) were 8% (0.05 eV) for r²SCAN+rVV10, 10% for rev-vdW-DF2, 12% for ωB97M-V, 15% for RPBE-D3 and 17% for HSE06-D3. In 70 random cases, two searches that were at least as thorough as this one differed by over 0.05 eV in five (by up to 1.2 eV, or about 50%), and in a sixth only one of them found a minimum with the molecule whole. So a lower structure is missed in a few per cent or more. In 25 cases, 1.3 to 2 times the area moved the energy by 0.02 eV on average (1%), and 0.19 at most. In 27 cases on nine crystalline faces, a slab half as thick again moved it by 0.01 eV on average (1%) and 0.08 at most, but on rutile TiO₂(110) the thickness moved it by up to 0.3 eV (12%).", "notes": ["The crystal's relaxed lattice is up to 2.5% from the measured one (Acta Cryst. B 25, 1420), and the slab's W planes lie 3 to 4% further apart than in that relaxed crystal."], "adsorption_energy_eV": {"r²SCAN+rVV10": -0.9, "rev-vdW-DF2": -0.63, "RPBE-D3": -0.63, "HSE06-D3": -0.94, "ωB97M-V": -0.89}, "agreement": "The 5 functionals agree on the sign. They span 0.31 eV, or 34% of r²SCAN+rVV10's value.", "log10_of_the_desorption_rate_per_s": {"about": "Only an estimate, which takes the binding energy for the barrier. Its prefactor of 1e16 per second is assumed, and could be off by two or three powers of ten. Each 0.1 eV of error in the energy is about another, and r²SCAN+rVV10 mostly binds too strongly, so the true rate is probably higher, and may lie outside the range. A reaction may come first.", "150 °C": {"r²SCAN+rVV10": 5, "range_over_the_functionals": [5, 8]}, "300 °C": {"r²SCAN+rVV10": 8, "range_over_the_functionals": [8, 10]}}, "in_r²SCAN+rVV10": {"geometry": {"about": "A bond here is a distance within 0.4 Å of the sum of two covalent radii, or 0.3 Å with H.", "binding": "1 of its O is bonded to 1 W of the surface.", "bonds_to_the_surface": {"adsorbate O (which had bonds to 1 C) to surface W (which had bonds to 5 O)": {"ang": [2.59], "bond_index_ICOBI": [0.1]}}, "height_of_its_lowest_O_over_the_outermost_O_ang": 0.2, "its_most_changed_bonds_free_and_adsorbed_ang": {"Mo–C": [[2.054, 2.02], [2.054, 2.072], [2.054, 2.065], [2.054, 2.061]], "C–O": [[1.141, 1.155], [1.141, 1.147], [1.141, 1.139], [1.141, 1.139]]}, "largest_move_in_the_slab_but_for_H_ang": {"O": 0.11}, "shortest_distance_to_its_periodic_images_ang": 4.3}, "parts_of_the_energy_eV": {"straining_the_slab": 0.07, "straining_the_adsorbate": 0.03, "between_its_periodic_images_without_the_slab": -0.01, "joining_the_two_in_those_shapes": -0.99}, "rVV10's_term_within_the_whole_eV": -0.48, "bader_charges_e": {"net_on_the_adsorbate's_atoms": 0.02, "at_its_closest_bonds_before_and_after": {"adsorbate O (which had bonds to 1 C)": [-1.18, -1.23], "surface W (which had bonds to 5 O)": [3.13, 3.15]}}, "dipole_of_the_free_adsorbate_debye": 0.0, "shift_of_the_vacuum_level_on_adsorption_eV": -0.54, "other_relaxed_structures": [{"binding": "1 of its O is bonded to 1 W of the surface.", "closest_bonds": ["adsorbate O (which had bonds to 1 C) to surface W (which had bonds to 5 O), 2.52 Å"], "energy_from_the_same_zero_eV": -0.87}, {"binding": "It has become C6MoO7 (with O from the slab, bonded to the surface's W). Within the adsorbate 1 Mo–O bond formed. Within the slab 1 W–O bond opened and 1 W–O bond formed.", "energy_from_the_same_zero_eV": 0.25}], "structure": {"about": "In Å, from the slab's nearest atom, with z along the outward normal.", "cell_ang": [[10.416, 0.0, 0.0], [-0.042, 10.416, 0.0], [0.0, 0.0, 37.0]], "adsorbate": ["Mo -0.08 -2.09 4.95", "C -0.07 -3.62 3.58", "O -0.01 -4.47 2.81", "C -2.10 -1.74 4.80", "O -3.21 -1.49 4.77", "C 0.26 -0.80 3.43", "O 0.43 -0.08 2.55", "C -0.46 -3.46 6.47", "O -0.69 -4.21 7.29", "C 1.95 -2.37 5.21", "O 3.07 -2.50 5.39", "C 0.02 -0.55 6.31", "O 0.09 0.31 7.06"], "nearest_atoms_of_the_slab": ["W 0.00 0.00 0.00", "O -1.37 -1.18 0.66", "O 1.17 -1.46 0.17", "O -2.61 -3.03 2.29", "O 2.38 -2.64 2.35", "O 1.44 1.16 0.11", "O -1.13 1.40 0.58", "W 0.07 -5.25 -0.02", "O -1.11 -3.80 0.13", "O 1.50 -4.09 0.17", "O -1.38 -6.32 0.65", "O 2.61 2.24 2.37", "O 1.18 -6.65 0.61", "W -2.56 -2.63 0.65", "W 2.65 -2.59 0.68"]}}, "orbital_levels_from_the_vacuum_eV": {"about": "A thin slab's edges differ from a thick crystal's, and may be those of either face. An empty level within 1.2 eV of the vacuum is left out.", "r²SCAN+rVV10": {"clean_slab_over_the_whole_zone": {"highest_filled": -8.24, "lowest_empty": -6.9}, "free_adsorbate": {"highest_filled": -6.56, "lowest_empty": -2.65}, "clean_slab_on_the_mesh": {"highest_filled": -8.37, "lowest_empty": -6.31}, "with_the_adsorbate_on_the_mesh": {"highest_filled": -6.58, "lowest_empty": -5.77, "shares_of_those_on_the_adsorbate": [0.98, 0.0]}}, "HSE06": {"clean_slab_over_the_whole_zone": {"highest_filled": -8.99, "lowest_empty": -6.78}, "free_adsorbate": {"highest_filled": -6.91, "lowest_empty": -2.27}, "clean_slab_on_the_mesh": {"highest_filled": -9.12, "lowest_empty": -6.17}, "with_the_adsorbate_on_the_mesh": {"highest_filled": -6.91, "lowest_empty": -5.64, "shares_of_those_on_the_adsorbate": [0.98, 0.0]}}}, "runs_below": "They are those on the slab with its adsorbate, and any that ran out of memory. The references' had like inputs, and are left out with their warnings. The first steps were stopped after six on purpose, which the DFT code can call a failure.", "run_times": ["relaxations with a learned potential, and not DFT (141 atoms): 50 s on one shared H100.", "search for poses with the learned potential PET-MAD-S 1.6.0 and D3 (141 atoms): 2,165 s on 16 vCPUs (AMD EPYC).", "r²SCAN+rVV10 first steps from several poses in the DFT code, 3 runs (141 atoms): 933 to 1,632 s each on 8 vCPUs (AMD EPYC, Intel Xeon).", "r²SCAN+rVV10 relaxation, 6 runs (141 atoms): 230 to 1,170 s each on 8 vCPUs (AMD EPYC).", "r²SCAN+rVV10 single point, 4 runs (141 atoms): 634 to 2,057 s each on 16 vCPUs (AMD EPYC, Intel Xeon).", "r²SCAN+rVV10 relaxation (141 atoms): 1,463 s on 16 vCPUs (AMD EPYC).", "rev-vdW-DF2 and RPBE single points (141 atoms): 112 s on 8 vCPUs (AMD EPYC).", "HSE06 single point (141 atoms): 1,902 s on 16 vCPUs (Intel Xeon).", "run in the DFT code that needed more memory: 4,400 s on 16 vCPUs (Intel Xeon).", "ωB97M-V single point (141 atoms): 2,130 s on 32 vCPUs (AMD EPYC)."]}